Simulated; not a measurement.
{"formula": "Sr7H12Br2", "space_group": "P-6", "property": "band gap", "method": {"name": "HSE06, without phonons or spin–orbit coupling, but for the values that name the coupling", "program": "dft", "known_error": "In our tests on ten ionic halides to which it gave 4 to 6 eV, HSE06 was 1.1 to 2.6 eV narrower than the measured band gap."}, "structure": {"cell": {"a": 10.047, "c": 4.003}, "sites": [["Sr", "1a", 0, 0, 0], ["Sr", "3j", 0.4079, 0.1001, 0], ["Sr", "3k", 0.1098, 0.7169, 0.5], ["H", "3j", 0.121, 0.2746, 0], ["H", "3j", 0.4236, 0.3622, 0], ["H", "3k", 0.0501, 0.4396, 0.5], ["H", "3k", 0.2135, 0.1088, 0.5], ["Br", "1c", "1/3", "2/3", 0], ["Br", "1f", "2/3", "1/3", 0.5]], "relaxed_in": "r²SCAN", "starting_structure": "a calculated one from the Materials Project"}, "values": {"band_gap_eV": 4.79, "gap_type": "indirect", "valence_top_at": "Γ", "conduction_bottom_at": "H", "least_direct_gap_eV": 4.94, "least_direct_gap_at": "Γ", "band_gap_with_spin_orbit_eV": 4.76}, "ground_state": {"method": "r²SCAN", "program": "dft", "energy_above_hull_meV_per_atom": 0, "band_gap_eV": 4.27, "magnetic_order": "none"}, "notes_on_the_results": {"notes": ["The gap with spin–orbit coupling is HSE06's, less the 0.03 eV that the coupling takes from the gap in r²SCAN on this structure."]}, "run_times": {"this_property": ["HSE06 single point with band energies (21 atoms, 20 k-points, bands at 5 k-points): 21 s on 16 vCPUs (AMD EPYC).", "r²SCAN+SOC single point with band energies (21 atoms, 54 k-points, with a search for the band edges over many further k-points): 24 s on 16 vCPUs (AMD EPYC).", "Together these used 12 vCPU-minutes.", "Of these, the runs added for a study of the band edges with spin–orbit coupling (methods run: r²SCAN+SOC) used 6.4 vCPU-minutes.", "A calculation may also rest on runs that weren't added for it."]}}